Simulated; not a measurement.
{"formula": "RbK2Mg2F7", "space_group": "I4/mmm", "property": "relaxed structure and formation energy", "method": {"name": "r²SCAN", "program": "dft", "known_error": "On oxides and halides in our tests, it missed measured formation enthalpies by 0.07 eV per atom and volumes by 1% on average. Its competing phases and elements may have used any of our builds. Put on one zero, their energies agreed within 0.13 meV per atom in nine of ten, but about one magnetic run in fifty ended in another state."}, "notes": ["A learned potential took the relaxation's first steps, and DFT finished it. No distortion of lower symmetry was looked for, except any that an order of spins or orbitals brings, so the crystal may be unstable against one.", "The hull is built from a list of measured and predicted phases of these elements, in the same method. Most of those were relaxed by a learned potential and then loosely by DFT, which in a few left the potential's cell as it was.", "A label such as F1 counts that element's sites, in the structure's order.", "The formation energy is relative to bcc Rb, bcc K, hcp Mg and F₂ molecules.", "Our list of phases has no other structure of this formula, so none was compared.", "The gap of a halide in r²SCAN is typically 25 to 35% too narrow, by our tests."], "structure": {"cell": {"a": 4.008, "c": 21.231}, "sites": [["Rb", "2a", 0, 0, 0], ["K", "4e", 0, 0, 0.1866], ["Mg", "4e", 0, 0, 0.4033], ["F", "2b", 0, 0, 0.5], ["F", "4e", 0, 0, 0.3099], ["F", "8g", 0, 0.5, 0.0969]], "relaxed_in": "r²SCAN", "before_relaxation": {"source": "a calculated one, made by putting other elements into a structure from the Materials Project or the Crystallography Open Database and relaxing it with the learned potential PET-OMat", "space_group": "I4/mmm", "cell": {"a": 4.08, "c": 21.596}, "sites": [["Rb", "2a", 0, 0, 0], ["K", "4e", 0, 0, 0.1869], ["Mg", "4e", 0, 0, 0.4033], ["F", "2b", 0, 0, 0.5], ["F", "4e", 0, 0, 0.3101], ["F", "8g", 0, 0.5, 0.0969]]}}, "values": {"formation_energy_eV_per_atom": -3.456, "energy_above_hull_meV_per_atom": 8, "cohesive_energy_eV_per_atom": 4.46, "band_gap_eV": 7.66, "gap_is_direct": false, "least_direct_gap_eV": 7.82, "density_g_per_cm3": 3.36, "volume_Å3_per_atom": 14.21, "magnetic_order": "none", "dimensions_of_bonding": 3, "is_polar": false, "nearest_neighbours_Å": {"Mg–F": 1.98, "K–F": 2.62, "Rb–F": 2.83}, "neighbours": {"Rb": "12 F (4 at 2.83 and 8 at 2.87 Å) [RbF₁₂ cuboctahedron]", "K": "9 F (1 at 2.62, 4 at 2.77 and 4 at 2.84 Å)", "Mg": "6 F (1 at 1.98, 4 at 2.00 and 1 at 2.05 Å) [MgF₆ octahedron]", "F1": "2 Mg at 2.05 Å (180° apart) and 4 Rb at 2.83 Å", "F2": "1 Mg at 1.98 Å and 5 K (1 at 2.62 and 4 at 2.84 Å)", "F3": "2 Mg at 2.00 Å (180° apart), 2 K at 2.77 Å and 2 Rb at 2.87 Å"}, "shortest_distances_of_other_pairs_Å": {"K–Mg": 3.42, "Rb–Mg": 3.5, "K–K": 3.91, "Rb–K": 3.96}, "lowest_mixture_of_other_formulas": [{"formula": "K4Mg3F10", "space_group": "I4/mmm", "share_of_atoms": 0.708, "formation_energy_eV_per_atom": -3.503, "structure_is_from": "Alexandria"}, {"formula": "Rb2MgF4", "space_group": "I4/mmm", "share_of_atoms": 0.292, "formation_energy_eV_per_atom": -3.368, "structure_is_from": "the Materials Project"}], "energy_above_that_mixture_meV_per_atom": 8}, "notes_on_the_results": {"notes": ["Through its 6 F, Mg shares corners with 5 Mg (Mg–F–Mg 180°). That count leaves out Rb and K.", "No moments survive from a start with parallel spins.", "The band gap is indirect, from the zone-boundary point k = (0.5, 0.5, 0) to Γ. The least direct gap lies at Γ. Here k is in the reciprocal axes of the conventional cell."]}, "run_times": {"relaxation_and_ground_state": ["The learned potential PET-MAD, first guess at the structure, which DFT may not use (12 atoms): 11 s on 4 vCPUs (AMD EPYC).", "r²SCAN single point, 2 runs (12 atoms): 13 s (64 k-points, spin-polarised) and 15 s (243 k-points) on 4 vCPUs (Intel Xeon).", "r²SCAN relaxation (12 atoms, 64 k-points, 4 steps): 7 s on 4 vCPUs (AMD EPYC).", "r²SCAN single point with band energies, 2 runs (12 atoms, 64 k-points): 7 s (bands at 7 k-points) and 19 s (bands at 52 k-points) on 4 vCPUs (Intel Xeon).", "Together these used 4.8 vCPU-minutes."]}}